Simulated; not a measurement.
{"formula": "Sr7W4O19", "space_group": "C2/m", "property": "Seebeck coefficient against doping and temperature", "of": {"carriers": "holes"}, "method": {"name": "Boltzmann equation at a constant relaxation time, on HSE06's bands with spin–orbit coupling, as our own script fitted them to its levels and r²SCAN's", "program": "The DFT code and BoltzTraP2 26.3.1", "known_error": "In our only tests with gaps over 1 eV in r²SCAN, on three oxides and TiCoSb, whose gaps reach 2.2 eV, it fell short of all 14 measured coefficients, typically by a third."}, "notes": ["BoltzTraP2 interpolated the bands from 96 k-points that symmetry leaves distinct, and misses further points near the edges by about 2 meV.", "Each mass is that of one parabolic band with as many holes and the same conductivity or Seebeck coefficient.", "The values without an axis are for grains of all orientations side by side. In so low a symmetry the axes are the conductivity's principal ones, which are found anew at each doping and temperature.", "While one sign of carrier conducts, the coefficient depends on how the relaxation time changes with energy, and not on its length. The second set of values has scattering in proportion to the density of states, which in doped crystals missed measurements by more, nearly always falling short, and sometimes had the wrong sign.", "Doping only moves the Fermi level in the static crystal's bands, which is crude at 10²¹ per cm³. Phonon drag and polarons are left out, and whether the crystal can be so doped or so heated isn't calculated.", "The remaining notes are on the crystal's structure and ground state.", "In a wide-gap oxide of Ti, V, Nb, Ta, Mo or W, the gap in r²SCAN is typically 0 to 15% below the measured edge of absorption, by our tests."], "caution": "Some of these results are doubtful; see the notes after them.", "structure": {"cell": {"a": 13.728, "b": 5.597, "c": 10.442, "beta": 98.17}, "sites": [["Sr", "2a", 0, 0, 0], ["Sr", "4i", 0.0829, 0, 0.6615], ["Sr", "4i", 0.2924, 0, 0.9125], ["Sr", "4i", 0.3604, 0, 0.5474], ["W", "4i", 0.1748, 0, 0.2825], ["W", "4i", 0.4638, 0, 0.1808], ["O", "2b", 0, 0.5, 0], ["O", "4i", 0.1007, 0, 0.4277], ["O", "4i", 0.1949, 0, 0.1118], ["O", "4i", 0.4535, 0, 0.3559], ["O", "8j", 0.0713, 0.2598, 0.2149], ["O", "8j", 0.1219, 0.2549, 0.8706], ["O", "8j", 0.2426, 0.2582, 0.6539]], "relaxed_in": "r²SCAN", "starting_structure": "a calculated one from the Materials Project"}, "values": {"net_doping_per_cm3": [1e+18, 1e+19, 1e+20, 1e+21], "seebeck_coefficient_microvolt_per_K": {"300 K": [771, 572, 375, 183], "600 K": [828, 630, 432, 234], "900 K": [858, 659, 461, 262]}, "seebeck_coefficient_with_scattering_by_density_of_states_microvolt_per_K": {"300 K": [663, 465, 271, 113], "600 K": [807, 608, 412, 230], "900 K": [859, 661, 463, 269]}, "seebeck_coefficient_by_axis_microvolt_per_K": {"best conducting": {"300 K": [765, 566, 368, 170], "600 K": [802, 603, 404, 203], "900 K": [902, 704, 506, 308]}, "second": {"300 K": [772, 574, 378, 193], "600 K": [867, 669, 471, 276], "900 K": [821, 622, 424, 222]}, "third": {"300 K": [781, 582, 386, 199], "600 K": [825, 626, 428, 227], "900 K": [841, 642, 444, 242]}}, "conductivity_over_relaxation_time_1e18_per_ohm_m_s": {"300 K": [0.0024, 0.024, 0.24, 2.1], "600 K": [0.0016, 0.016, 0.16, 1.5], "900 K": [0.0014, 0.014, 0.14, 1.3]}, "conductivity_over_relaxation_time_by_axis_1e18_per_ohm_m_s": {"best conducting": {"300 K": [0.0035, 0.035, 0.34, 3.0], "600 K": [0.0021, 0.021, 0.2, 1.9], "900 K": [0.0016, 0.016, 0.16, 1.6]}, "second": {"300 K": [0.002, 0.02, 0.19, 1.7], "600 K": [0.0016, 0.016, 0.16, 1.5], "900 K": [0.0015, 0.015, 0.15, 1.4]}, "third": {"300 K": [0.0018, 0.018, 0.18, 1.6], "600 K": [0.0013, 0.013, 0.13, 1.2], "900 K": [0.001, 0.01, 0.1, 0.96]}}, "fermi_level_below_the_valence_band_top_eV": {"300 K": [-0.17, -0.11, -0.05, 0.02], "600 K": [-0.4, -0.28, -0.16, -0.03], "900 K": [-0.64, -0.46, -0.28, -0.09]}, "conductivity_mass_in_electron_masses": {"300 K": [12, 12, 12, 14], "600 K": [17, 17, 17, 18], "900 K": [21, 21, 21, 21]}, "seebeck_mass_in_electron_masses": {"300 K": [8.6, 8.6, 8.6, 8.3], "600 K": [6.7, 6.7, 6.7, 6.4], "900 K": [5.6, 5.6, 5.6, 5.4]}, "highest_power_factor_over_relaxation_time_1e10_W_per_m_K2_s": {"300 K": 7.0, "600 K": 8.4, "900 K": 9.0}, "doping_at_that_power_factor_per_cm3": {"300 K": 1e+21, "600 K": 1e+21, "900 K": 1e+21}, "seebeck_coefficient_at_that_power_factor_microvolt_per_K": {"300 K": 186, "600 K": 234, "900 K": 262}, "gap_of_these_bands_eV": 4.19}, "ground_state": {"method": "r²SCAN", "program": "dft", "energy_above_hull_meV_per_atom": 4, "magnetic_order": "none"}, "notes_on_the_results": {"notes": ["The holes are so heavy that they may hop rather than move in bands, which the calculation assumes.", "The bands are r²SCAN's, corrected by a fit to HSE06's own levels at 36 k-points. Near the edges the fit misses a point that is left out of it by about 3 meV, on average.", "The bands have a gap of 4.19 eV, against a gap of 3.17 eV in r²SCAN with spin–orbit coupling.", "Within 0.3 eV of their top, the valence bands have maxima at the zone-boundary point k = (0, 0, 0.5) (one valley), at a point near k = (0, 0.14, 0.5) (2 valleys, 0.05 eV lower), at Γ (one valley, 0.09 eV lower), at the zone-boundary point k = (0, 0, 0.5) (one valley, 0.20 eV lower) and further off at other points. Here k is in the reciprocal axes of the conventional cell. Valleys with a barrier of under 15 meV between them count as one.", "The highest power factor is sought among the dopings of 10¹⁷ to 10²¹ per cm³ that give the coefficient the carriers' own sign, and leave the Fermi level within 0.5 eV of the gap. At 600 and 900 K it is still rising at one of those limits."]}, "run_times": {"this_property": ["r²SCAN+SOC single point with band energies, 5 runs (30 atoms, 30 k-points): from 22 s (bands at 6 k-points) to 65 s (bands at 45 k-points) on 16 vCPUs (AMD EPYC), summing to 4.0 min.", "Gaussian-process model of a hybrid's correction to the bands, 3 runs: 1 to 2 s each on 4 vCPUs (AMD EPYC), summing to 5 s.", "HSE06+SOC single point with band energies, 5 runs (30 atoms, 12 k-points, bands at 6 k-points, light settings): 86 to 97 s each on 32 vCPUs (AMD EPYC), summing to 7.6 min.", "BoltzTraP2, band interpolation and Boltzmann transport (30 atoms, 24 bands, 96 irreducible k-points): 7 s on 4 vCPUs (AMD EPYC).", "BoltzTraP2, band interpolation and search for valleys (30 atoms, 24 bands, 96 irreducible k-points): 3 s on 4 vCPUs (AMD EPYC).", "Together these used 5.1 vCPU-hours."]}}